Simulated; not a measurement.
{"formula": "Cs2K4Cu2O5", "space_group": "C2", "property": "electric field gradients and quadrupole couplings", "method": {"name": "r²SCAN+U (U = 3 eV on Cu)", "program": "dft", "known_error": "In our tests on 74 crystals, none a known magnet or with a U, 83 quadrupole couplings lay typically 10% from the measured ones, but small ones can be far off, and in four salts with nearly degenerate d orbitals Fe's Mössbauer splittings were mostly 1.6 to 3 times too large."}, "notes": ["The gradients are for atoms at rest. Vzz is the tensor's principal value of largest size. A coupling is the size of eQVzz/h, for the isotope's tabulated quadrupole moment Q (Stone, IAEA, INDC(NDS)-0833, 2021). A site's number counts its element's sites in the structure's order.", "The gradients are those of the magnetic state, whose order, uneven filling of the orbitals or slight distortion can give a site a gradient or an asymmetry that the structure's symmetry forbids. Where it makes a site's atoms differ, the largest is given. An NQR line leaves out the hyperfine field of that order, which would split it.", "The remaining notes are on the crystal's structure and ground state.", "In our tests on ten oxides and oxychlorides of divalent Cu, the gap in r²SCAN with a U missed measured ones by 0.4 eV on average, and was from 1.0 too narrow to 0.4 too wide.", "r²SCAN+U can choose the wrong magnetic order, or give one to a crystal that really has none.", "With a U, an order of the d orbitals can distort a crystal far more than it really does."], "caution": "Some of these results are doubtful; see the notes after them.", "structure": {"cell": {"a": 6.961, "b": 11.302, "c": 6.816, "beta": 90.29}, "sites": [["Cs", "4c", 0.1681, 0, 0.2983], ["K", "2a", 0, 0.2672, 0], ["K", "2a", 0, 0.7374, 0], ["K", "2b", 0, 0.2788, 0.5], ["K", "2b", 0, 0.7156, 0.5], ["Cu", "4c", 0.1973, 0.4988, 0.1901], ["O", "2a", 0, 0.5093, 0], ["O", "4c", 0.2029, 0.8586, 0.7177], ["O", "4c", 0.2069, 0.1461, 0.7346]], "relaxed_in": "r²SCAN+U (U = 3 eV on Cu)", "starting_structure": "a calculated one from the Open Quantum Materials Database"}, "values": {"sites": {"Cs": {"Vzz_1e21_V_per_m2": -10.4, "asymmetry": 0.94, "isotope": "133Cs", "quadrupole_coupling_size_MHz": 0.865, "highest_NQR_line_MHz": 0.168}, "K1": {"Vzz_1e21_V_per_m2": 2.08, "asymmetry": 0.43, "isotope": "39K", "quadrupole_coupling_size_MHz": 3.03, "highest_NQR_line_MHz": 1.56}, "K2": {"Vzz_1e21_V_per_m2": -1.75, "asymmetry": 0.63, "isotope": "39K", "quadrupole_coupling_size_MHz": 2.56, "highest_NQR_line_MHz": 1.36}, "K3": {"Vzz_1e21_V_per_m2": -2.6, "asymmetry": 0.44, "isotope": "39K", "quadrupole_coupling_size_MHz": 3.8, "highest_NQR_line_MHz": 1.96}, "K4": {"Vzz_1e21_V_per_m2": -2.8, "asymmetry": 0.33, "isotope": "39K", "quadrupole_coupling_size_MHz": 4.08, "highest_NQR_line_MHz": 2.08}, "Cu": {"Vzz_1e21_V_per_m2": 3.12, "asymmetry": 0.44, "Vzz_axis": "at 86° to its shortest bond (to O)", "isotope": "63Cu", "quadrupole_coupling_size_MHz": 16.6, "highest_NQR_line_MHz": 8.57}, "O1": {"Vzz_1e21_V_per_m2": 8.15, "asymmetry": 0.35, "isotope": "17O", "quadrupole_coupling_size_MHz": 5.05, "highest_NQR_line_MHz": 1.48}, "O2": {"Vzz_1e21_V_per_m2": 4.3, "asymmetry": 0.91, "isotope": "17O", "quadrupole_coupling_size_MHz": 2.66, "highest_NQR_line_MHz": 0.714}, "O3": {"Vzz_1e21_V_per_m2": 8.18, "asymmetry": 0.15, "isotope": "17O", "quadrupole_coupling_size_MHz": 5.06, "highest_NQR_line_MHz": 1.51}}}, "ground_state": {"method": "r²SCAN+U", "program": "dft", "energy_above_hull_meV_per_atom": 24, "magnetic_order": "antiferromagnetic"}, "notes_on_the_results": {"notes": ["By Löwdin's projections, Cu's d orbitals hold 9.35 electrons, and dxy + dx²−y² − (dxz + dyz)/2 − dz² is +0.21, with z along the axis of Vzz. These counts move charge from anions to cations, so they compare only between sites with like neighbours, and to about 0.03 electron. A positive imbalance makes Vzz more positive, but uneven p orbitals, which aren't counted, often outweigh it.", "Where the asymmetry is near 1, Vzz's sign and axis say little.", "The remaining notes are on the crystal's structure and ground state.", "The crystal's relaxation began in space group C2/m with 13 atoms in the primitive cell, and didn't keep that symmetry.", "The electrons with a U may settle in several states, and this is the lowest that a search found in this cell."]}, "run_times": {"this_property": ["r²SCAN+U single point with electric field gradients (26 atoms, 90 k-points, spin-polarised): 2.1 min on 16 vCPUs (Intel Xeon).", "r²SCAN+U single point (26 atoms, 90 k-points, spin-polarised): 2.4 min on 16 vCPUs (Intel Xeon).", "Together these used 71 vCPU-minutes."]}}